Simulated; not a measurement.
{"formula": "V2Mn3CoGa2", "space_group": "R3m", "property": "magnetocrystalline anisotropy and orbital moments", "method": {"name": "r²SCAN with spin–orbit coupling, in the projected form, by second variation, summed by tetrahedra", "program": "dft", "known_error": "On 20 ferromagnetic metals in our tests, given their measured structures and orders, it had the measured easy direction for 16 and the anisotropy constant within a factor of two for 10, but another order can reverse its sign. r²SCAN has no unique form for spins that can tilt. On 60 random magnets with small cells, in the DFT code but with smearing, older PAW data and coarser k-meshes, the spin–orbit part in its multicollinear form, which we trust less, differed from the projected form's by a median of 21%, and had the other sign for 6. In the projected form, second variation came within 10% of self-consistent runs for 56 of the 58 of those that had both."}, "notes": ["The anisotropy is for 0 K, and includes the dipolar energy. We haven't tested the orbital moments against measurements.", "The remaining notes are on the crystal's structure and ground state.", "r²SCAN puts the magnetic metals Cr, Fe and Co too low in energy beside many of their compounds, so one that has been made can seem unstable, most of all where that element is among its competing phases.", "r²SCAN can give a metal moments that are too large, or that the real one lacks, and can choose the wrong order.", "r²SCAN's large moments on Mn made several metals' volumes over 5% too large in our tests."], "values": {"anisotropy_constant_MJ_per_m3": -0.55, "anisotropy_energy_meV_per_magnetic_atom": -0.062, "easy_plane_at_right_angles_to": "c", "direction_is_clear_of_the_k_point_error": true, "field_that_turns_it_out_of_the_plane_T": 1.7, "spin_magnetisation_T": 0.84, "orbital_moments_μB": {"spins along c": {"V1": -0.019, "V2": -0.018, "Mn1": 0.013, "Mn2": 0.006, "Mn3": 0.01, "Co": 0.071}, "spins along a": {"V1": -0.017, "V2": -0.017, "Mn1": 0.014, "Mn2": 0.011, "Mn3": 0.012, "Co": 0.086}}}, "structure": {"cell": {"a": 4.237, "c": 20.632}, "sites": [["V", "3a", 0, 0, 0], ["V", "3a", 0, 0, 0.5018], ["Mn", "3a", 0, 0, 0.1251], ["Mn", "3a", 0, 0, 0.3786], ["Mn", "3a", 0, 0, 0.6272], ["Co", "3a", 0, 0, 0.8753], ["Ga", "3a", 0, 0, 0.2497], ["Ga", "3a", 0, 0, 0.754]], "relaxed_in": "r²SCAN", "starting_structure": "a calculated one from the Materials Project"}, "ground_state": {"method": "r²SCAN", "program": "dft", "energy_above_hull_meV_per_atom": 71, "magnetic_order": "ferrimagnetic"}, "notes_on_the_results": {"notes": ["In the calculated order, spins are opposed in all of the Mn2–V2 pairs at 2.54 Å and in all of the Co–V1 pairs at 2.57 Å. An element's sites are numbered as they come in the structure. The real crystal's pattern can be another.", "Spin–orbit coupling is added to the collinear state by second variation. In r²SCAN the spin moments within atomic spheres are V1 −1.81, V2 −1.63, Mn1 3.26, Mn2 3.32, Mn3 3.45, Co 1.59 μB. The magnetic atoms are taken to be those of V1, V2, Mn1, Mn2, Mn3 and Co.", "The spins lie in the plane at right angles to c. Along c they cost 0.062 meV per magnetic atom more, so K = −0.55 MJ/m³.", "In meV per magnetic atom, the energy along a less that along c is made of −0.060 from spin–orbit coupling in second variation with smearing, +0.000 from removing the smearing and −0.002 from the dipolar fields between the atoms (without a sample's shape). Half the change in each element's spin–orbit energy is V +0.006, Mn −0.013, Co −0.053, Ga +0.000. That splits what two elements cause together equally between them, and would add up to the first part if second order were exact.", "Orbital moments are means over a site's atoms, projected on orthogonalised (Löwdin) atomic orbitals, in second variation, and positive where parallel to the atom's spin.", "As a magnet it has no easy axis, and so no magnetic hardness.", "The dipolar part is summed over the spin density of the run without spin–orbit coupling. It leaves out each atom's field on itself, taking an atom to be all the points that lie nearest to it.", "In its projected form, r²SCAN sees the spin density only along the direction that is being tested, so a tilt of the spins away from that direction has no exchange field.", "The finest k-mesh has 3,136 points. The directions' energies are summed on it by tetrahedra, which have no smearing but converge more slowly with the k-mesh. The density, the spin and orbital moments and the elements' shares have a Gaussian smearing of 0.1 eV. The PAW data and the cutoff, of 561 eV, are the defaults of the DFT code."]}, "run_times": {"this_property": ["r²SCAN single point (8 atoms, 392 k-points, spin-polarised): 26 s on 4 vCPUs (Intel Xeon).", "NumPy and SciPy, dipolar sum over the spin density: 4 s on 4 vCPUs (Intel Xeon).", "r²SCAN single point with force-theorem magnetic anisotropy, continued from the converged state, 2 runs (8 atoms, 392 k-points, spin-polarised): 53 s and 4.0 min (3,136-point k-mesh for the non-self-consistent bands) on 4 vCPUs (Intel Xeon).", "Together these used 21 vCPU-minutes."]}}